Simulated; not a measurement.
{"formula": "YCr4Al8", "space_group": "I4/mmm", "property": "surface energy and work function", "of": {"face": "(1 1 0)", "termination": "half a plane of Cr, with 2 Al at 0.96 Å beneath it as cut"}, "method": {"name": "r²SCAN on a slab", "program": "dft", "known_error": "In our r²SCAN tests on four faces of Fe and Ni, work functions were 0.25 to 1.0 eV too low, and Fe's mean surface energy matched measurement; other magnets' are untested."}, "notes": ["The slab was started in the crystal's magnetic order, and no other was tried at the face.", "The surface stress is rough: in our test on one face of a metal, it went from 0.8 to 1.9 N/m with the mesh and the thickness.", "The moments are sizes, for each element's outermost atoms, however deep those lie. Each is within a sphere whose radius is about 0.4 of its atom's shortest bond, so a change in that bond at the face changes the value by that alone.", "The cut leaves half of one plane on each side, and a face that ends in a whole plane can have very different values.", "The cut breaks 30.2 Al–Al (2.73 to 3.23 Å), 24.2 Cr–Al (2.61 to 2.75 Å) and 6.0 Y–Cr (3.44 Å) bonds per nm², for the two new faces together.", "The slab is bare and stoichiometric. A learned potential (PET-OMat) chose its cut and starting positions, from which r²SCAN relaxed it. A reconstruction may have been missed, and no other thickness was tried.", "The remaining notes are on the crystal's structure and ground state.", "r²SCAN can give a metal moments that are too large, or that the real one lacks, and can choose the wrong order."], "structure": {"cell": {"a": 9.014, "c": 5.191}, "sites": [["Y", "2a", 0, 0, 0], ["Cr", "8f", 0.25, 0.25, 0.25], ["Al", "8i", 0.3487, 0, 0], ["Al", "8j", 0.2742, 0.5, 0]], "relaxed_in": "r²SCAN", "starting_structure": "a calculated one from the Materials Project", "slab": {"atoms": 52, "thickness_A": 12.7, "surface_cell": {"a": 5.19, "b": 12.75, "gamma": 90.0}}}, "values": {"surface_energy_J_per_m2": 1.78, "work_function_eV": 4.28, "tensile_surface_stress_averaged_over_directions_N_per_m": 1.3, "outer_atoms_move_out_from_slab_middle_A": {"Cr": -0.11}, "moment_within_spheres_of_topmost_atoms_μB": {"Cr": 3.41}, "their_moment_within_spheres_in_the_crystal_μB": {"Cr": 2.89}}, "ground_state": {"method": "r²SCAN", "program": "dft", "energy_above_hull_meV_per_atom": 0, "magnetic_order": "antiferromagnetic"}, "notes_on_the_results": {"notes": ["Another cut of this face gives 1.77 J/m², as the mean of its two sides."]}, "run_times": {"this_property": ["The learned potential PET-OMat, first guess at the structure, which DFT may not use (26 atoms): 8 s on 4 vCPUs (AMD EPYC).", "The learned potential PET-OMat, screening and relaxations of candidate slabs, 4 runs: from 56 s (at most 96 atoms, 1 face) to 3.3 min (at most 200 atoms, 6 faces) on 16 vCPUs, summing to 6.6 min.", "r²SCAN relaxation in a fixed cell, 5 runs (spin-polarised, cell with vacuum): from 83 s (52 atoms, 21 k-points, 6 steps) to 7.8 min (78 atoms, 16 k-points, 6 steps) on 16 vCPUs, summing to 18 min.", "r²SCAN single point, 8 runs (spin-polarised): from 64 s (26 atoms, 540 k-points) to 4.0 min (78 atoms, 36 k-points, cell with vacuum) on 16 vCPUs, summing to 17 min.", "Together these used 11 vCPU-hours.", "These runs were for 5 cuts of its faces together."]}}